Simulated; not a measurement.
{"formula": "WSeS", "space_group": "P-6m2", "property": "point defect", "of": {"defect": "Nb on W's site", "site": ["W", "1a", 0, 0, 0]}, "method": {"name": "r²SCAN+rVV10 supercell at one k-point, searched from several starting structures in PBEsol, corrected for its size, and set against HSE06's band edges", "program": "VASP 6.6.1, with our DFT code for the band edges and the permittivity, and pydefect 0.10.1 for the correction", "known_error": "Twenty-four acceptors' levels were 0.26 eV from measured ones on average, and mostly too deep; formation energies were 0.5 eV off for Schottky and Frenkel pairs, nearly all in halides, and a like calculation of neutral oxygen vacancies was 0.8 eV off."}, "notes": ["Charges from +1 to −1 were calculated, in a supercell of 54 atoms whose images lie 9.7 Å apart. There, at one mean-value k-point, away from Γ, VASP relaxed eleven defect structures with PBEsol, and then, with r²SCAN+rVV10, the best at each charge that the defect held. A relaxation stops, often at its first step in the second functional, once it is predicted to gain under 4 meV more in the first or 8 meV in the second, and that gain is counted. One that runs out of steps may have up to 50 meV left. The size correction (after Kumagai and Oba) uses a static permittivity of 6.0 to 14.1 by axis. Of two sites it is on the one that is lowest at a charge of +1, by 0.57 eV in PBEsol. Its other charges were started only there, and on another site its levels may differ.", "Each charge's spin was chosen at a k-point that splits degenerate levels, and in PBEsol unless another came close there, so a higher one may be the true one. Only the nearest neighbours are listed, so longer bonds may be left out.", "The remaining notes are on the crystal's structure and ground state.", "With spin–orbit coupling a gap in r²SCAN+rVV10 is usually too narrow, so it needn't be nearer the real one than the gap without."], "caution": "Some of these results are doubtful; see the notes after them.", "structure": {"cell": {"a": 3.232, "c": 12.826}, "sites": [["W", "1a", 0, 0, 0], ["W", "1d", "1/3", "2/3", 0.5], ["Se", "2g", 0, 0, 0.3682], ["S", "2h", "1/3", "2/3", 0.1203]], "relaxed_in": "r²SCAN+rVV10", "starting_structure": "a calculated one from the Alexandria database"}, "values": {"host_band_gap_eV": 1.18, "stable_charges": [0, -1], "further_charges_may_be_stable": true, "transition_levels": [{"charges": "0/-1", "above_valence_band_eV": 0.09, "below_conduction_band_eV": 1.09, "kind": "shallow acceptor"}], "formation_energy_with_fermi_level_at_valence_band_top_eV": {"0": 0.16, "-1": 0.25}, "formation_energy_with_fermi_level_in_mid_gap_eV": -0.34, "growth_for_these_energies": {"favours_the_defect": "most", "chemical_potentials_from_elements_at_0_K_eV": {"Nb": -1.81, "W": -0.63}, "in_equilibrium_with": ["the phases into which the crystal would decompose, in its place", "solid WSe₂ from the Materials Project", "solid NbSe₂ from the Materials Project"]}}, "ground_state": {"method": "r²SCAN+rVV10", "program": "our DFT code", "energy_above_hull_meV_per_atom": 13, "magnetic_order": "none"}, "notes_on_the_results": {"notes": ["Aligned by the mean electrostatic potential, HSE06's valence-band top lies 0.21 eV below r²SCAN+rVV10's, and its conduction-band bottom 0.10 eV above r²SCAN+rVV10's, whose gap is 0.87 eV with the supercell's settings. These values leave out spin–orbit coupling, which narrows the ground state's gap by 0.11 eV. Unless it is said below, a deep level stays put while those edges move, so its depth changes by that edge's shift.", "The level (0/−1) is shallow: no deeper state of its hole was found by a search that began in PBEsol, and a hydrogen-like model with a calculated band mass of 0.74 free-electron masses binds it by roughly 0.09 eV.", "At a charge of −1, it has 6 S at 2.47 Å, where W had 6 S at 2.42 Å.", "These energies put the crystal 13 meV per atom above its competing phases of other formulas, which is within the functional's error, so it is taken as level with them, which narrows the chemical potentials' range or fixes them.", "Where Nb has a partly filled d or f shell, its levels are less sure, since r²SCAN misplaces such a shell. At a charge of +1 the defect misses being stable only because an empty level with a wide orbital is taken to move with the valence-band top. If that level is really the defect's own, the defect may turn positive in the gap after all.", "With the Fermi level at the valence-band top, the formation energy is 0.46 eV at a charge of +1. By these runs that charge is never stable, and in a larger cell the defect may not keep it.", "With the Fermi level less than 0.93 eV below the conduction-band bottom its energy is below zero, so it would form until it had pushed the Fermi level back.", "The remaining notes are on the crystal's structure and ground state.", "The crystal's relaxation began in space group P3m1 with 6 atoms in the primitive cell, and ended within 0.03 Å of the higher symmetry of space group P-6m2.", "At its size, the gap in r²SCAN+rVV10 is typically 20 to 40% too narrow, by our tests, and can be under half the real one."]}, "run_times": {"this_property": ["Our DFT code, r²SCAN single point, 2 runs (6 atoms): 5 s (98 k-points) and 6 s (432 k-points) on 4 vCPUs (AMD EPYC).", "Our DFT code, r²SCAN single point with band energies, 3 runs (6 atoms): from 6 s (243 k-points, bands at 4 k-points) to 14 s (300 k-points, bands at 124 k-points) on 4 vCPUs (AMD EPYC), summing to 28 s.", "Our DFT code, HSE06 single point with band energies (6 atoms, 243 k-points, bands at 1 k-point): 45 s on 16 vCPUs (AMD EPYC).", "Our DFT code, HSE06 single point (6 atoms, 243 k-points): 25 s on 16 vCPUs (AMD EPYC).", "Our DFT code, r²SCAN DFPT Γ-point phonons, permittivity and Born charges with their ground state (6 atoms, 300 k-points, further k-points of its own for the field's response): 20 s on 16 vCPUs (AMD EPYC).", "pydefect, finite-size charge corrections, 11 runs: 2 to 4 s each on 4 vCPUs (Intel Xeon), summing to 32 s.", "Its runs, timed or not, include those on the perfect crystal, and any on an element, but not those behind its hull of competing phases."]}}